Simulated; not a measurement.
{"material": "amorphous SiO₂/largely crystalline HfO₂ with an oxide layer of 50% Sc and 50% Tc", "family": "dipole layers between amorphous silica and largely crystalline hafnia", "design": {"dopant": "Sc", "codopant": "Tc", "share": 50}, "added_cations_1e14_per_cm2": {"Sc": 3.63, "Tc": 3.63}, "method": "Learned potentials made this structure. NEP89 quenched the two films, and PET-MAD relaxed them, and then, with every mass set to 25 u, melted the middle of the stack at 5000 K, held it at 3200 K for 4.5 ps, cooled it to 1400 K in 9 ps and then to 100 K, and relaxed it. r²SCAN at 500 eV (PAW, Γ point, dipole correction) then relaxed it for up to 12 steps, towards 0.12 eV/Å. Atoms tagged 0 stayed where the potentials put them, and those tagged 2 moved as one body. The undoped stacks' and crystalline oxides' values were calculated beforehand in the DFT code, with the same PAW files. A threshold shift is the vacuum step of a blank, which is the same stack with a layer of HfO₂, less this stack's. In trials with Tc alone, no chain of bonds joined the silica to the hafnia in 8 of 11 cells. The shift of such a cell is that of two separate faces with the oxide between them, and not of a bonded gate stack.", "check_against_measurements": "This method missed its check: for six elements, differences between mean shifts were 0.32 V off, where 0.25 was allowed and predicting no change gives 0.44. That supports a large change's direction, and not its size. The other quantities are unchecked. Measured with Sc alone, in other stacks: −0.05 V for a whole film of its oxide, with fixed charge taken out (Adachi et al., ECS Transactions 11(4), 157, 2007). No measured shift was compared for Tc.", "limits": "There is no silicon channel, gate metal or fixed charge, and the layer was put at the interface by hand. The potentials have no explicit long-range electrostatics. PET-MAD's energies favour large dipoles more than r²SCAN's do, so it probably exaggerates differences between layers. The slab's free faces can set its gap. The melt's height is fixed by an assumed volume for each oxide, which the added thickness mostly repeats.", "note": "This is one small glass. Its step scatters from glass to glass by 0.6 to 1.2 V, depending on the layer, so only the mean of many is a prediction. A state's shares are as the DFT code divides it among the atoms, and another division would give other shares.", "zero_of_the_shifts": "The blank only adds HfO₂ to HfO₂, which should shift nothing, yet its vacuum step lies 0.26 ± 0.05 V from that of the stack with no layer, for an unknown cause. So the zero of these shifts is unsure by about that much, and those from the blank were mostly more negative than the measured ones. This layer's mean shift is negative from the blank and positive from the stack with no layer, so the calculation doesn't show which way it moves a threshold.", "threshold_shift_of_all_cells_V": {"mean": -0.241, "standard_error": 0.084, "cells": 105, "mean_from_the_stack_with_no_layer": 0.039}, "r2SCAN": {"vacuum_step_hafnia_less_silica_eV": -1.363, "slab_gap_eV": 0.866, "highest_filled_state_shares": {"Si": 0.0, "O": 0.94, "Hf": 0.06, "Sc": 0.0, "Tc": 0.0}, "lowest_empty_state_shares": {"Si": 0.0, "O": 0.46, "Hf": 0.04, "Sc": 0.0, "Tc": 0.5}, "threshold_shift_V": 0.203, "largest_force_left_eV_per_angstrom": 0.111, "dopants": {"Sc": {"effective_coordination_number": 4.83, "oxygen_bond_angstrom": 2.057, "share_of_its_oxygens_on_Si": 0.27, "share_of_its_oxygens_on_Hf": 0.6}, "Tc": {"effective_coordination_number": 4.18, "oxygen_bond_angstrom": 1.747, "share_of_its_oxygens_on_Si": 0.0, "share_of_its_oxygens_on_Hf": 0.67}}, "Si_O_Si_bridges": 45, "oxygens_on_one_Si": 6, "O_O_bonds": 0}, "structure_from_the_learned_potentials": {"cell_angstrom": [10.5, 10.5, 31.0], "elements": "Si Si O O Si O Si O Si Si O O O O O O Si O O Si O O Si O O O O O Si O O O O Si O O Si Si O O Si O Si Si O O Si Si O O O O O O Si O O O O O O O Si O O Si O Si Si O O Si O O O O O O Hf O Hf O O O Hf O O O O O O O Hf O O Hf O O O Hf O Hf Hf Hf Hf O Hf O Hf Hf O Hf O O O O O Hf O O Hf Hf O O Hf Hf O O O O O O O O O Hf Hf O O O Hf O Hf Hf O O O O O O O Sc Sc O O Tc Sc O Sc O O O Tc O O O O O Tc O Tc O", "tags": "0101000011100001110111100100111111100110000111000101011000111001111011102221111221112111112212221111212212212112212121122121211112111222112111121111111111111111111111111111", "positions_angstrom": [[4.026, 0.804, 6.226], [8.685, 4.662, 10.207], [7.85, 9.579, 5.379], [6.013, 7.516, 12.344], [6.425, 9.243, 6.137], [7.815, 1.216, 8.593], [9.622, 6.257, 6.055], [5.628, 2.714, 8.873], [5.086, 7.849, 11.036], [2.732, 2.588, 10.717], [1.749, 5.528, 12.009], [0.784, 2.546, 5.534], [5.471, 4.987, 5.586], [0.204, 5.222, 5.354], [9.85, 6.064, 7.673], [7.792, 6.186, 13.897], [7.07, 2.327, 9.484], [1.937, 9.924, 9.652], [6.724, 6.075, 7.647], [6.645, 6.283, 9.226], [10.253, 4.583, 9.832], [3.517, 3.905, 10.216], [1.446, 4.251, 12.956], [9.876, 7.841, 5.708], [8.093, 5.905, 5.545], [4.724, 9.424, 11.0], [2.8, 4.302, 5.474], [1.184, 4.244, 7.547], [7.435, 7.599, 13.163], [6.85, 1.888, 11.024], [1.639, 6.162, 9.337], [2.001, 1.969, 9.408], [7.456, 2.209, 13.652], [4.728, 4.034, 9.157], [5.687, 5.129, 9.823], [3.598, 0.368, 7.759], [8.024, 10.09, 8.503], [2.155, 6.576, 10.846], [8.189, 0.839, 19.228], [4.524, 2.376, 6.069], [1.084, 0.961, 5.838], [5.212, 10.276, 5.753], [9.383, 9.387, 5.949], [8.907, 9.528, 11.487], [8.325, 4.269, 11.682], [3.884, 1.519, 11.087], [1.238, 4.073, 5.935], [2.177, 0.593, 8.548], [4.113, 4.438, 7.726], [8.258, 7.679, 16.983], [6.049, 7.687, 5.738], [3.749, 6.928, 10.944], [2.629, 0.649, 5.357], [8.331, 9.512, 9.97], [6.909, 1.202, 12.496], [6.734, 9.429, 7.739], [9.28, 9.691, 7.554], [1.032, 0.646, 7.425], [7.992, 3.607, 9.208], [1.79, 2.958, 11.983], [1.397, 7.94, 11.256], [10.432, 10.447, 5.256], [4.257, 4.004, 6.169], [8.033, 0.048, 12.374], [8.114, 6.148, 9.868], [1.489, 9.535, 11.178], [10.465, 10.018, 11.504], [0.467, 5.274, 8.567], [4.152, 0.15, 11.878], [2.2, 4.261, 14.398], [5.966, 7.657, 9.694], [6.55, 6.152, 6.052], [5.476, 9.794, 24.932], [7.941, 8.375, 23.589], [2.926, 9.918, 25.045], [7.608, 4.052, 15.473], [1.181, 0.011, 15.585], [0.287, 1.227, 23.12], [1.949, 2.885, 19.244], [10.449, 9.945, 25.088], [9.777, 1.371, 24.735], [6.069, 2.888, 20.397], [0.161, 8.146, 22.987], [3.688, 0.834, 15.223], [9.544, 4.708, 24.602], [9.444, 6.661, 20.162], [5.448, 9.167, 16.693], [1.42, 2.984, 17.268], [3.866, 2.902, 21.809], [0.162, 4.834, 22.93], [3.037, 6.575, 24.973], [7.965, 4.523, 23.418], [4.921, 1.342, 21.079], [0.541, 3.034, 24.882], [8.41, 6.401, 25.063], [6.697, 9.979, 23.362], [8.639, 8.076, 12.165], [4.232, 9.855, 20.592], [5.417, 4.898, 22.975], [0.696, 4.134, 15.766], [5.505, 1.319, 23.126], [5.288, 7.97, 20.772], [4.18, 8.257, 24.483], [1.87, 3.03, 23.356], [0.142, 8.275, 20.851], [2.693, 8.284, 23.069], [1.582, 9.981, 23.439], [9.042, 9.566, 21.457], [4.232, 1.071, 24.736], [2.456, 10.112, 19.56], [7.138, 2.869, 17.853], [9.602, 8.05, 24.64], [0.35, 6.46, 24.944], [5.251, 8.552, 22.776], [2.771, 4.822, 23.128], [9.86, 2.608, 15.802], [5.758, 1.761, 25.744], [4.73, 4.505, 21.088], [6.7, 10.458, 21.309], [8.628, 2.98, 25.444], [6.906, 6.349, 23.546], [10.378, 4.926, 20.858], [8.016, 0.891, 24.014], [3.287, 4.386, 19.571], [4.3, 4.958, 24.637], [2.606, 6.343, 19.387], [6.803, 8.79, 19.36], [1.404, 9.863, 21.309], [1.277, 6.482, 21.273], [3.457, 3.035, 24.806], [1.543, 8.19, 19.328], [6.719, 6.819, 21.591], [3.976, 6.441, 21.055], [5.529, 6.787, 24.92], [2.71, 1.166, 23.214], [1.664, 6.485, 23.375], [9.732, 6.75, 18.081], [8.182, 5.273, 18.097], [5.989, 4.314, 25.424], [1.033, 3.242, 20.99], [7.446, 9.358, 16.194], [6.336, 0.719, 16.009], [4.222, 7.434, 16.934], [6.818, 2.828, 24.504], [4.317, 7.584, 18.912], [7.324, 8.668, 14.397], [8.86, 0.27, 16.454], [2.61, 10.132, 12.258], [2.882, 8.215, 15.341], [3.322, 1.512, 19.736], [9.45, 8.923, 19.12], [0.158, 1.175, 16.984], [8.408, 4.2, 13.555], [0.342, 8.26, 14.17], [0.507, 8.171, 16.91], [7.29, 4.024, 19.096], [7.84, 2.118, 15.727], [1.006, 0.909, 18.806], [7.488, 5.925, 15.988], [10.425, 4.207, 13.617], [5.639, 6.332, 16.302], [5.417, 0.56, 12.86], [4.542, 0.46, 16.605], [8.636, 3.857, 20.232], [0.733, 5.199, 19.027], [5.977, 5.137, 19.402], [4.606, 1.842, 17.567], [2.689, 6.272, 17.387], [8.08, 9.847, 19.982], [10.145, 5.664, 16.408], [1.239, 8.774, 15.479], [3.327, 9.988, 17.591]]}, "structure_after_r2SCAN": {"cell_angstrom": [10.5, 10.5, 31.0], "elements": "Si Si O O Si O Si O Si Si O O O O O O Si O O Si O O Si O O O O O Si O O O O Si O O Si Si O O Si O Si Si O O Si Si O O O O O O Si O O O O O O O Si O O Si O Si Si O O Si O O O O O O Hf O Hf O O O Hf O O O O O O O Hf O O Hf O O O Hf O Hf Hf Hf Hf O Hf O Hf Hf O Hf O O O O O Hf O O Hf Hf O O Hf Hf O O O O O O O O O Hf Hf O O O Hf O Hf Hf O O O O O O O Sc Sc O O Tc Sc O Sc O O O Tc O O O O O Tc O Tc O", "tags": "0101000011100001110111100100111111100110000111000101011000111001111011102221111221112111112212221111212212212112212121122121211112111222112111121111111111111111111111111111", "positions_angstrom": [[4.026, 0.804, 6.226], [8.681, 4.656, 10.198], [7.85, 9.579, 5.379], [5.941, 7.493, 12.275], [6.425, 9.243, 6.137], [7.815, 1.216, 8.593], [9.622, 6.257, 6.055], [5.628, 2.714, 8.873], [5.038, 7.845, 10.964], [2.715, 2.584, 10.7], [1.741, 5.528, 12.006], [0.784, 2.546, 5.534], [5.471, 4.987, 5.586], [0.204, 5.222, 5.354], [9.85, 6.064, 7.673], [7.681, 6.111, 13.787], [7.068, 2.324, 9.47], [1.918, 9.93, 9.649], [6.724, 6.075, 7.647], [6.635, 6.275, 9.218], [10.251, 4.586, 9.834], [3.527, 3.888, 10.225], [1.422, 4.231, 12.918], [9.876, 7.841, 5.708], [8.093, 5.905, 5.545], [4.67, 9.416, 10.93], [2.8, 4.302, 5.474], [1.184, 4.244, 7.547], [7.361, 7.536, 13.07], [6.832, 1.862, 10.999], [1.642, 6.15, 9.319], [1.997, 1.977, 9.387], [7.388, 2.182, 13.601], [4.727, 4.029, 9.152], [5.68, 5.125, 9.828], [3.598, 0.368, 7.759], [8.024, 10.09, 8.503], [2.132, 6.562, 10.824], [7.617, 0.525, 18.919], [4.524, 2.376, 6.069], [1.084, 0.961, 5.838], [5.212, 10.276, 5.753], [9.383, 9.387, 5.949], [8.879, 9.503, 11.475], [8.341, 4.226, 11.669], [3.834, 1.498, 11.106], [1.238, 4.073, 5.935], [2.177, 0.593, 8.548], [4.113, 4.438, 7.726], [8.14, 7.557, 16.827], [6.049, 7.687, 5.738], [3.716, 6.917, 10.904], [2.629, 0.649, 5.357], [8.309, 9.502, 9.966], [6.875, 1.157, 12.452], [6.734, 9.429, 7.739], [9.28, 9.691, 7.554], [1.032, 0.646, 7.425], [7.987, 3.606, 9.2], [1.742, 2.95, 11.939], [1.36, 7.922, 11.208], [10.432, 10.447, 5.256], [4.257, 4.004, 6.169], [8.018, 0.018, 12.38], [8.092, 6.141, 9.89], [1.457, 9.514, 11.152], [10.438, 9.987, 11.51], [0.467, 5.274, 8.567], [4.114, 0.113, 11.853], [2.165, 4.187, 14.365], [5.935, 7.652, 9.642], [6.55, 6.152, 6.052], [5.118, 9.465, 24.682], [7.584, 8.046, 23.34], [2.569, 9.588, 24.796], [7.45, 4.014, 15.429], [1.02, -0.073, 15.024], [-0.07, 0.891, 22.864], [1.692, 2.429, 19.042], [10.092, 9.616, 24.839], [9.42, 1.042, 24.486], [5.671, 2.626, 20.205], [-0.194, 7.848, 22.738], [3.612, 0.642, 14.915], [9.187, 4.379, 24.353], [9.135, 6.447, 19.843], [5.318, 9.054, 16.626], [1.28, 2.726, 17.091], [3.402, 2.559, 21.516], [-0.206, 4.544, 22.651], [2.68, 6.246, 24.723], [7.608, 4.194, 23.169], [4.582, 1.043, 20.85], [0.184, 2.705, 24.632], [8.053, 6.072, 24.814], [6.34, 9.65, 23.113], [8.58, 8.04, 12.12], [3.947, 9.538, 20.454], [5.046, 4.56, 22.718], [0.627, 4.057, 15.687], [5.148, 0.99, 22.877], [4.94, 7.633, 20.556], [3.823, 7.928, 24.234], [1.513, 2.701, 23.107], [-0.25, 8.032, 20.628], [2.336, 7.955, 22.82], [1.225, 9.652, 23.189], [8.678, 9.322, 21.253], [3.875, 0.742, 24.486], [2.293, 9.627, 19.22], [6.889, 2.693, 17.684], [9.245, 7.721, 24.391], [-0.007, 6.131, 24.695], [4.928, 8.191, 22.534], [2.414, 4.493, 22.879], [9.722, 2.56, 15.627], [5.401, 1.432, 25.494], [4.348, 4.143, 20.835], [6.368, 10.198, 21.082], [8.271, 2.651, 25.195], [6.549, 6.02, 23.296], [10.055, 4.683, 20.564], [7.659, 0.562, 23.765], [2.915, 4.06, 19.302], [3.943, 4.629, 24.388], [2.255, 6.007, 19.095], [6.456, 8.45, 19.184], [1.155, 9.461, 20.959], [0.941, 6.219, 21.017], [3.1, 2.706, 24.557], [0.941, 7.764, 18.893], [6.379, 6.465, 21.323], [3.646, 6.112, 20.717], [5.172, 6.458, 24.67], [2.353, 0.837, 22.965], [1.307, 6.156, 23.125], [9.762, 6.732, 17.83], [7.836, 5.127, 17.89], [5.632, 3.984, 25.174], [0.619, 2.955, 20.647], [7.316, 9.267, 16.103], [6.178, 0.603, 15.803], [3.895, 7.39, 16.73], [6.461, 2.499, 24.255], [3.664, 7.657, 18.742], [7.212, 8.566, 14.329], [8.727, 0.184, 16.285], [2.58, 10.073, 12.25], [2.794, 8.077, 14.994], [3.065, 1.052, 19.445], [9.088, 8.822, 18.902], [0.075, 0.983, 16.62], [8.379, 4.124, 13.533], [0.327, 8.06, 13.738], [0.358, 8.184, 16.456], [6.981, 3.947, 18.84], [7.695, 2.065, 15.649], [0.827, 0.504, 18.445], [7.251, 5.904, 15.827], [10.403, 4.199, 13.571], [5.403, 6.339, 16.254], [5.399, 0.497, 12.813], [4.397, 0.29, 16.347], [8.2, 3.717, 20.089], [0.402, 5.009, 18.725], [5.527, 4.864, 19.095], [4.335, 1.628, 17.356], [2.465, 6.031, 17.099], [7.685, 9.574, 19.77], [9.978, 5.579, 16.212], [1.154, 8.697, 15.029], [3.063, 9.751, 17.172]]}, "run_times": ["melt and quench of 2 cells with the learned potential PET-MAD, 64 runs (172 atoms): 2,296 to 7,483 s each on 4 vCPUs (AMD EPYC, Intel Xeon).", "r²SCAN relaxation, 128 runs (172 atoms): 174 to 1,281 s each on 16 vCPUs (AMD EPYC, Intel Xeon).", "HSE06 single point, 4 runs (172 atoms): 741 to 2,002 s each on 16 vCPUs (AMD EPYC, Intel Xeon)."]}